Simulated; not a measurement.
{"formula": "Ba2RhPdZn6", "space_group": "Fm-3m", "property": "relaxed structure and formation energy", "method": {"name": "r²SCAN", "program": "dft", "known_error": "On alloys and other crystals with few anions or none in our tests, it missed measured formation enthalpies by 0.05 eV per atom and volumes by 1.5% on average. Its competing phases and elements may have used any of our builds. Put on one zero, their energies agreed within 0.13 meV per atom in nine of ten, but about one magnetic run in fifty ended in another state."}, "notes": ["A learned potential took the relaxation's first steps, and DFT finished it. No distortion of lower symmetry was looked for, except any that an order of spins or orbitals brings, so the crystal may be unstable against one.", "The hull is built from a list of measured and predicted phases of these elements, in the same method. Most of those were relaxed by a learned potential and then loosely by DFT, which in a few left the potential's cell as it was.", "In our tests the cohesive energies of 22 transition metals missed by 0.4 eV per atom on average, and a compound carries its elements' errors in proportion.", "The states at the Fermi level are averaged over about 0.1 eV.", "Our list of phases has no other structure of this formula, so none was compared."], "structure": {"cell": {"a": 9.751}, "sites": [["Ba", "8c", 0.25, 0.25, 0.25], ["Rh", "4a", 0, 0, 0], ["Pd", "4b", 0.5, 0.5, 0.5], ["Zn", "24e", 0.2482, 0, 0]], "relaxed_in": "r²SCAN", "before_relaxation": {"source": "a calculated one from the Alexandria database", "space_group": "Fm-3m", "cell": {"a": 9.868}, "sites": [["Ba", "8c", 0.25, 0.25, 0.25], ["Rh", "4a", 0, 0, 0], ["Pd", "4b", 0.5, 0.5, 0.5], ["Zn", "24e", 0.2483, 0, 0]]}}, "values": {"formation_energy_eV_per_atom": -0.373, "energy_above_hull_meV_per_atom": 38, "cohesive_energy_eV_per_atom": 2.62, "band_gap_eV": 0.0, "states_at_fermi_level_per_eV_per_atom": 0.31, "unenhanced_sommerfeld_coefficient_mJ_per_K2_per_mol_of_atoms": 0.74, "density_g_per_cm3": 6.28, "volume_Å3_per_atom": 23.18, "magnetic_order": "none", "dimensions_of_bonding": 3, "is_polar": false, "nearest_neighbours_Å": {"Rh–Zn": 2.42, "Pd–Zn": 2.46, "Ba–Zn": 3.45}, "neighbours": {"Ba": "12 Zn at 3.45 Å [cuboctahedron]", "Rh": "6 Zn at 2.42 Å [octahedron]", "Pd": "6 Zn at 2.46 Å [octahedron]", "Zn": "1 Rh at 2.42 Å, 1 Pd at 2.46 Å (Rh–Zn–Pd 180°), 8 Zn (4 at 3.42 and 4 at 3.47 Å) and 4 Ba at 3.45 Å"}, "lowest_mixture_of_other_formulas": [{"formula": "BaRhZn3", "space_group": "Imma", "share_of_atoms": 0.5, "formation_energy_eV_per_atom": -0.397, "structure_is_from": "OQMD"}, {"formula": "BaPdZn2", "space_group": "Cmcm", "share_of_atoms": 0.2, "formation_energy_eV_per_atom": -0.471, "structure_is_from": "OQMD"}, {"formula": "BaZn5", "space_group": "Cmcm", "share_of_atoms": 0.15, "formation_energy_eV_per_atom": -0.26, "structure_is_from": "the Materials Project"}, {"formula": "BaPd2Zn3", "space_group": "Cmcm", "share_of_atoms": 0.15, "formation_energy_eV_per_atom": -0.529, "structure_is_from": "OQMD"}], "energy_above_that_mixture_meV_per_atom": 38}, "notes_on_the_results": {"notes": ["The formation energy is relative to bcc Ba, fcc Rh, fcc Pd (ferromagnetic in r²SCAN, unlike the real metal; the moments lower that metal by about 10 meV per Pd atom) and hcp Zn.", "No lower state came from starting with parallel spins."]}, "run_times": {"relaxation_and_ground_state": ["The learned potential PET-MAD, first guess at the structure, which DFT may not use (10 atoms): 14 s on 4 vCPUs (AMD EPYC).", "r²SCAN single point, 5 runs (10 atoms): from 7 s (5×5×5 k-mesh, light settings) to 12 s (7×7×7 k-mesh) on 4 vCPUs (AMD EPYC), summing to 53 s.", "r²SCAN relaxation (10 atoms, 6×6×6 k-mesh, 5 steps): 17 s on 4 vCPUs (AMD EPYC).", "r²SCAN single point with band energies (10 atoms, 6×6×6 k-mesh, bands at 45 k-points): 17 s on 4 vCPUs (AMD EPYC).", "Together these used 6.7 vCPU-minutes."]}}